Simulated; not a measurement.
{"step": "MoCl5* + Al* → MoCl4* + AlCl*", "face": "Mo(110)", "about": "Part of a network of reactions for the thermal atomic layer deposition of Mo on itself. The slab was cut from the crystal at rev-vdW-DF2's lattice (a = 3.149 Å), and is 6.7 Å thick, with its lowest 50% of atoms held. In rev-vdW-DF2's tests of this slab with Cl, CO and an adatom, a finer k-mesh than the energies' moved an energy of adsorption by up to 0.03 eV (1.5%), a wider cell (where the site was the same) by 0.02 eV (0.8%), and more held layers by 0.02 eV (0.9%), where the percentages are of those energies' mean size. ", "method": "Plane-wave PAW DFT in our DFT code. rev-vdW-DF2 made the structures and vibrations, from starts that learned potentials proposed, and r²SCAN+rVV10, optB88-vdW and RPBE are single points on those structures. optB88-vdW is close kin to rev-vdW-DF2, so their agreement shows little, and RPBE has no dispersion, so it binds large fragments too weakly. A star marks what is adsorbed. Each fragment is alone in its cell on a clean face, where a film that grows is crowded and rough. Energies are electronic, with no zero-point energy unless they say so. The slab is Mo64, with its lowest 32 atoms held, in a cell of 1.12 nm² by 25 Å, with a dipole correction. Its k-mesh is 2×2 shifted for structures and 3×3 for energies, which are extrapolated from a Gaussian smearing of 0.2 eV. Each energy had a search for lower electronic states. rev-vdW-DF2's also tested for a magnet, and the other methods have spin only where it found one. Wavenumbers are with the slab held still, so by the reduced mass the stretch of a bond to one of its atoms is too low, by up to about half where that atom is much the lighter. Reactants and products are each at their lowest found, and apart, from runs that aren't among those timed here. For a metal complex that any cycle doses, a whole silane, H2, O2, O3 and N2O, that is only among the forms in which it lands from the gas. Atoms count as bonded within 1.22 times the sum of their covalent radii plus 0.1 Å, and hollows of different stacking aren't told apart.", "search": "The learned potential PET-MAD began 36 scans and 80 guesses with the bonds half made, and refined the lowest. Another learned potential climbed from 32 copies of the lowest tops. DFT tried 2 of the lowest paths, and a lower one may exist. Moves between sites and conformers are taken to be faster than the step. One calculator jumped between all these structures, which is the likely cause of any warning on its trajectory's energy.", "known_errors": ["Against 15 barriers of small molecules on Ru, Rh, Ir and NiAl, derived from measurements (three are those of functionals that match molecular beams, one of them RPBE), the mean absolute error was 0.41 eV (46% of the mean size) in rev-vdW-DF2, 0.50 (55%) in r²SCAN+rVV10, 0.35 (39%) in optB88-vdW and 0.16 (18%) in RPBE. On average rev-vdW-DF2 put the 7 from the gas 0.56 eV (77%) too low, the 5 splittings on the surface 0.29 eV (31%) too low and the 3 recombinations 0.28 eV (22%) too high. In rev-vdW-DF2, 29 differences between them of over 0.2 eV (0.87 on average) were 58% off, and 86% had the right sign. So rev-vdW-DF2 missed our pass mark (0.2 eV and 25%, with differences under 50% off and 85% right in sign). RPBE met it. Trends between faces are barely tested. No measured case had a halogen, a precursor or a large ligand, or was on Mo or a silicide.", "In all 26 whole reactions that were checked against tabulated enthalpies (of metal halides, carbonyls and RuO₄), all four methods put the way from the gaseous precursor to the film too far uphill, by a mean 1.6 to 1.9 eV a molecule (47% to 57% of the mean size). Their spread doesn't show this error, and how it's shared among the steps is unknown.", "A random 162 steps were searched again on PET-MAD alone, about three times as hard and from another seed. In rev-vdW-DF2 its top was over 0.1 eV lower (about 14% of a typical barrier) in 24, and that much higher in 11. Only 10 of the lower ones were converged saddles that lead to the products, and those were at most 0.5 eV lower.", "As a test of the program alone, VASP made r²SCAN+rVV10 single points on the same structures for 1099 steps of smaller fragments without spin. Its barriers differed from our DFT code's by a mean 0.004 eV (0.6% of their mean size), and by at most 0.03."], "outcome": "On the lowest proposed path DFT couldn't converge this step's saddle, so the barrier is only an estimate, which may be too high or too low. The top is no stationary point: DFT relaxed it with its reacting coordinates held where PET-MAD's path was highest, and with springs on any other bond within the adsorbate that was about to part. Its distances from the slab were held too, as a first relaxation slid away from that point or was otherwise unsound. ", "reaction_energy_eV": {"rev-vdW-DF2": -1.0, "r²SCAN+rVV10": -0.97, "optB88-vdW": -1.11, "RPBE": -1.41, "range": "0.44 eV, 39% of their mean size (0.14 eV without RPBE)", "signs": "agree"}, "in_rev-vdW-DF2": {"apart": {"MoCl5*": "Mo to 4 Mo; Cl to 3 Mo (×4)", "Al*": "Al to 4 Mo", "AlCl*": "Al to 4 Mo", "MoCl4*": "Mo to 4 Mo; Cl to 1 Mo (×2); Cl to 3 Mo (×2)"}, "at_the_top": {"bonds_to_the_slab_Å": {"Mo1–Mo(s)": [2.46, 2.62, 2.77, 3.06], "Cl2–Mo(s)": [2.5, 2.5, 2.63], "Cl3–Mo(s)": [2.48, 2.55], "Cl4–Mo(s)": [2.51, 2.52, 2.64], "Cl5–Mo(s)": [2.49, 2.65, 2.79], "Al7–Mo(s)": [2.52, 2.58, 2.84, 3.04]}, "own_bonds_Å": {"Mo1–Cl3": 2.86, "Mo1–Cl4": 2.87, "Mo1–Cl5": 2.44, "Mo1–Cl6": 2.34}, "bader_charge_e": -1.56, "bader_charges_e": {"Mo1": 0.74, "Cl2": -0.61, "Cl3": -0.57, "Cl4": -0.59, "Cl5": -0.6, "Cl6": -0.55, "Al7": 0.62}, "work_function_eV": {"clean": 4.84, "with_it": 4.96}, "d_band_centre_of_the_bonded_atoms_when_clean_eV": -0.21, "largest_move_of_a_slab_atom_Å": 0.15, "wavenumbers_cm-1": "47i 32 36 87 99 110 116 123 136 148 167 169 177 203 212 239 242 244 256 272 343", "structure_Å": "Mo1 0.00 0.00 1.99; Cl2 -3.07 2.41 1.97; Cl3 0.58 2.80 2.21; Cl4 -2.10 -1.95 1.98; Cl5 2.43 0.18 2.09; Cl6 -1.06 0.39 4.05; Al7 -5.96 2.76 1.96; Mo(s) 2.04 -1.22 0.07; Mo(s) 1.16 1.43 0.13; Mo(s) -0.69 -1.26 0.00; Mo(s) -1.55 1.32 0.12; Mo(s) -4.33 1.38 0.08; Mo(s) -2.55 3.94 0.06; Mo(s) 0.16 3.99 0.08; Mo(s) -2.50 -3.70 0.05; Mo(s) -3.50 -1.15 0.05; Mo(s) -7.01 1.38 0.05; Mo(s) -7.94 3.99 0.01; Mo(s) -5.26 4.09 -0.07"}}, "notes": ["Past the top further bonds part, to give MoCl2* + AlCl* + 2 Cl*, so the path doesn't end at the equation's products, and any backward rate follows only from detailed balance."], "run_times": ["a search for a fragment's poses with the learned potential PET-MAD (70 atoms): 334 s on 16 vCPUs (AMD EPYC).", "a search for a step's saddles with the learned potential PET-MAD (71 atoms): 1,391 s on 16 vCPUs (AMD EPYC).", "rev-vdW-DF2 search for a saddle and its ends in our DFT code, with the learned potential PET-MAD choosing the steps (71 atoms): 8,834 s on 16 vCPUs (Intel Xeon).", "rev-vdW-DF2 relaxation of a slab in our DFT code (64 atoms): 29 s on 16 vCPUs (AMD EPYC).", "rev-vdW-DF2 single point on a slab in our DFT code, with a search for lower electronic states, 3 runs (64 to 71 atoms): 20 to 1,374 s each on 16 vCPUs (AMD EPYC, Intel Xeon).", "r²SCAN+rVV10 single point on a slab in our DFT code, with a search for lower electronic states, 2 runs (64 to 71 atoms): 166 to 187 s each on 16 vCPUs (AMD EPYC).", "optB88-vdW single point on a slab in our DFT code, with a search for lower electronic states, 2 runs (64 to 71 atoms): 41 to 65 s each on 16 vCPUs (AMD EPYC).", "RPBE single point on a slab in our DFT code, with a search for lower electronic states, 2 runs (64 to 71 atoms): 39 to 45 s each on 16 vCPUs (AMD EPYC).", "searches for saddles and their ends with a learned potential, and not DFT (71 atoms): 34 s on one shared H100.", "rev-vdW-DF2 relaxation of a held top in our DFT code, with the learned potential PET-MAD choosing the steps (71 atoms): 173 s on 16 vCPUs (Intel Xeon).", "rev-vdW-DF2 force constants of an adsorbate by finite differences in our DFT code, 2 runs (71 atoms): 238 to 377 s each on 16 vCPUs (AMD EPYC)."]}